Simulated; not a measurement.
{"formula": "TiAu2Zn", "space_group": "P4/mmm", "property": "magnetic ground state among collinear orders", "method": {"name": "r²SCAN", "program": "dft", "known_error": "On metals with no moment on V to Ni or in an f shell in our tests, it told rightly whether a magnet has a net moment or is an antiferromagnet in 4 of 7, gave moments to 7 of 18 that have no magnetic order, and made weak magnets' moments several times too large. Its competing phases and elements may have used any of our builds. Put on one zero, their energies agreed within 0.13 meV per atom in nine of ten, but about one magnetic run in fifty ended in another state."}, "notes": ["The moments are spins alone, and a site's is that within a sphere whose radius is about 0.4 of its atom's shortest bond.", "The values with spin–orbit coupling rest on a further run, with no atom moved and the spins started along c. All the others leave it out.", "The polarisation is averaged over about 0.1 eV.", "r²SCAN can give a metal moments that are too large, or that the real one lacks, and can choose the wrong order."], "caution": "Some of these results are doubtful; see the notes after them.", "structure": {"cell": {"a": 3.039, "c": 7.058}, "sites": [["Ti", "1a", 0, 0, 0], ["Au", "2h", 0.5, 0.5, 0.2606], ["Zn", "1b", 0, 0, 0.5]], "relaxed_in": "r²SCAN", "starting_structure": "a calculated one from the Open Quantum Materials Database"}, "values": {"magnetic_order": "ferromagnetic", "kind_of_order_is_decided_in_this_method": true, "net_moment_μB_per_formula_unit": 1.09, "magnetisation_T": 0.19, "site_moments_μB": {"Ti": 0.83}, "spin_polarisation_at_fermi_level_percent": 35, "with_spin_orbit": {"sizes_of_spin_moments_μB": {"Ti": 0.81}, "net_spin_moment_μB_per_formula_unit": 1.05}, "without_it_on_the_same_k_points": {"sizes_of_spin_moments_μB": {"Ti": 0.83}, "net_spin_moment_μB_per_formula_unit": 1.08}, "list_of_orders": [{"order": "parallel spins", "energy_meV_per_magnetic_atom": 0}, {"order": "spins opposed in none of the Ti–Ti pairs at 3.03 Å, none at 4.29 Å and all at 7.10 Å", "energy_meV_per_magnetic_atom": 12.5}, {"order": "spins opposed in 1/4 of the Ti–Ti pairs at 3.03 Å, half at 4.29 Å and none at 7.10 Å", "energy_meV_per_magnetic_atom": 26}, {"order": "spins opposed in half of the Ti–Ti pairs at 3.03 Å, half at 4.29 Å and none at 7.10 Å", "energy_meV_per_magnetic_atom": 46}, {"order": "spins opposed in all of the Ti–Ti pairs at 3.03 Å, none at 4.29 Å and none at 7.10 Å (0.5 μB on Ti)", "energy_meV_per_magnetic_atom": 125}]}, "ground_state": {"method": "r²SCAN", "program": "dft", "energy_above_hull_meV_per_atom": 16}, "notes_on_the_results": {"notes": ["By their coarse meshes of k-points, the list's energies can be several meV off.", "This is the lowest state found from nine collinear starts. The list's distances and energies, per Ti, are from rougher runs with fewer k-points, on the structure relaxed from parallel spins. With the two compared states relaxed and with the full k-points, the best other state of short period lies 16.3 meV per Ti higher. An order that turns over less often, as with two layers up and two down, or unevenly, as with one spin in four, lies closer to parallel spins, at +11.3 meV per Ti with the full k-points, but isn't counted as the best other state. The list leaves out further states, from +72 up."]}}